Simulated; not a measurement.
{"material": "amorphous La₇₃Y₁₈Ba₉ oxide", "nominal_atomic_percent": {"Ba": 3.67, "La": 29.74, "O": 59.27, "Y": 7.33}, "how_its_cells_were_made": "The learned potential PET-MAD-S 1.6 cooled 6 melts of about 98 atoms (starting temperature 3600 to 4200 K) at 83 to 720 K/ps, with its pressure corrected to DFT's, to 45% of their starting temperature, and then to 300 K in a few ps. VASP, in r²SCAN+rVV10 without spin, then relaxed each glass's atoms and volume at 0 K. Springs kept the hot anions from pairing. So fast a quench leaves more disorder than a real glass has, and the composition may really crystallise or unmix.", "cell": "Number 4 of 6. One cell's values scatter about the glass's.", "atoms_in_the_cell": {"Ba": 4, "La": 29, "O": 58, "Y": 7}, "structure": {"method": "A learned potential's quench, last relaxed in r²SCAN+rVV10 by our DFT code.", "cubic_cell_side_angstrom": 11.904, "positions_angstrom": {"Ba": [[4.48, 5.84, 3.73], [4.49, 1.32, 2.53], [8.36, 4.56, 10.63], [11.47, 2.43, 11.26]], "La": [[5.74, 1.18, 7.62], [1.22, 1.88, 2.72], [3.59, 9.32, 2.62], [7.43, 2.8, 1.83], [3.63, 3.56, 6.08], [6.37, 8.12, 5.83], [4.45, 6.62, 8.7], [0.43, 11.18, 4.95], [10.15, 5.81, 7.83], [0.77, 9.46, 8.57], [7.36, 11.27, 5.01], [10.58, 10.38, 11.39], [10.41, 4.97, 2.65], [1.99, 4.98, 1.46], [9.78, 2.16, 5.33], [7.81, 5.01, 5.34], [4.42, 10.2, 9.18], [1.61, 1.2, 8.02], [4.04, 2.76, 10.63], [8.2, 7.88, 2.29], [7.84, 8.95, 9.03], [2.09, 11.54, 0.01], [2.16, 7.87, 11.3], [5.3, 6.42, 0.25], [2.2, 7.96, 6.04], [0.09, 8.19, 2.49], [1.56, 4.83, 9.05], [9.95, 8.5, 5.46], [7.7, 0.76, 10.74]], "O": [[0.5, 6.55, 0.64], [8.39, 0.82, 6.74], [10.52, 4.4, 5.39], [6.47, 2.46, 9.56], [4.42, 7.98, 10.63], [5.73, 8.48, 8.1], [6.85, 6.54, 3.93], [5.59, 10.99, 6.75], [6.06, 8.5, 1.37], [9.05, 5.8, 0.86], [0.02, 6.8, 6.49], [8.5, 9.82, 6.99], [3.58, 1.22, 6.45], [2.21, 7.37, 8.68], [11.44, 0.92, 6.62], [6.36, 10.58, 10.43], [3.0, 5.24, 11.06], [2.42, 0.02, 3.77], [1.51, 9.09, 4.16], [10.03, 7.11, 3.51], [5.56, 4.25, 1.45], [2.65, 1.9, 0.72], [4.09, 10.99, 1.05], [8.52, 11.05, 0.76], [2.55, 3.54, 3.77], [6.02, 3.06, 6.24], [7.94, 9.2, 4.23], [3.95, 0.74, 9.37], [0.08, 3.58, 1.55], [5.79, 5.88, 6.67], [11.21, 1.15, 3.75], [10.14, 8.54, 0.87], [6.09, 5.54, 10.04], [5.32, 11.15, 3.8], [8.61, 3.74, 3.54], [4.21, 8.52, 4.89], [11.23, 5.01, 9.91], [4.06, 3.99, 8.44], [0.73, 5.9, 3.33], [2.4, 10.37, 7.0], [1.72, 2.64, 9.82], [8.88, 2.39, 0.06], [2.81, 5.8, 5.82], [8.56, 6.95, 6.49], [11.62, 0.19, 0.87], [9.09, 10.96, 9.67], [6.27, 1.03, 0.64], [1.41, 3.54, 7.03], [1.65, 9.48, 1.11], [11.89, 11.62, 9.35], [11.31, 9.96, 6.73], [11.74, 8.52, 10.44], [3.41, 7.02, 1.65], [10.69, 10.18, 3.62], [2.4, 10.05, 10.21], [9.13, 7.12, 9.63], [8.49, 4.28, 7.74], [8.31, 0.92, 3.52]], "Y": [[3.82, 11.14, 5.46], [0.72, 5.01, 5.33], [6.24, 10.59, 0.72], [6.36, 4.26, 8.15], [9.9, 11.8, 2.4], [10.59, 6.87, 11.34], [9.98, 11.49, 7.71]]}}, "density": {"method": "The volume that VASP's r²SCAN+rVV10 gave after the learned potential's quench.", "known_error": "It was 4% from the measured density (root mean square) in 45 oxide glasses and dense films.", "g_per_cm3": 6.03}, "thermal_conductivity": {"method": "Calculated by the harmonic theory of Allen and Feldman, in r²SCAN+rVV10 without spin, by our plane-wave PAW DFT code. That relaxed the cell's atoms again at its volume, to 0.003 eV/Å, and found its force constants by perturbation theory, at 500 eV and Γ. They were interpolated to 4×4×4 wavevectors, with the long-ranged forces of the Born charges. A mode's diffusivity sums its couplings to the others by the heat flux, and we gave that sum's delta function a Gaussian's standard deviation of 0.8 meV, which is four spacings of the lower half of the modes. The modes have Bose–Einstein statistics, and the structure is frozen at every temperature. Anharmonicity, the long free paths of sound waves, any electrons' heat and a film's interfaces are left out.", "known_error": "It usually reads low, and it failed its check on films. For about 55 bulk oxide glasses at room temperature, it gave a median 0.8 of the measured value, and 0.65 to 1.1 for eight in ten. About a quarter of those were measured as diffusivities, which we multiplied by our own heat capacities. For 19 oxide and nitride films the median was 0.8 too, but that range was 0.5 to 1.6, and it predicted the changes between one laboratory's films no better than assuming none. In–Zn and In–Ga–Zn oxides read 0.45 to 0.75, and no oxide of Hf or Zr could be checked. Other temperatures are nearly unchecked, and the cold values can be much lower still, as Si₃N₄'s was at 100 K.", "at_300_k_w_per_m_k": 0.714, "along_x_y_and_z_at_300_k_w_per_m_k": [0.73, 0.725, 0.688], "by_temperature_w_per_m_k": {"100 K": 0.439, "150 K": 0.562, "200 K": 0.638, "250 K": 0.684, "300 K": 0.714, "400 K": 0.749, "500 K": 0.766, "600 K": 0.776}}, "dielectric_response": {"method": "Perturbation theory in r²SCAN+rVV10 by our DFT code, on a shifted 2×2×2 mesh, with the ions' part from the harmonic modes at Γ. One soft mode can dominate that part in a cell.", "known_error": "These weren't themselves checked against measurements. In 356 oxide cells both constants were a median 2% above those of a method in VASP, whose static constant erred by about 25% against measured oxides. That one was 1.6 to 1.8 times too high for five of nine films with much La or Zr, and only 0.4 to 0.6 of the four highest measured constants, those of Nb₂O₅, SrTa₂O₆, LaLuO₃ and a bismuth borate.", "electronic_dielectric_constant": 4.25, "static_dielectric_constant": 26.5, "mean_born_charges_e": {"Ba": 2.72, "La": 4.02, "O": -2.64, "Y": 3.69}}, "notes_on_the_results": {"remarks": ["1 of the 6 melts showed Bragg peaks at first, and ended amorphous only when cooled again, faster."]}, "run_times": ["r²SCAN+rVV10 relaxation, perturbation theory with a field and Allen–Feldman sums in our DFT code (98 atoms): 602 s on 16 vCPUs (AMD EPYC)."]}